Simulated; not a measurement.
{"formula": "Bi2MgO6", "space_group": "P4_2/mnm", "property": "relaxed structure and formation energy", "method": {"name": "r²SCAN", "program": "dft", "known_error": "On oxides and halides in our tests, it missed measured formation enthalpies by 0.07 eV per atom and volumes by 1% on average. Its competing phases and elements may have used one too. Put on one zero, their energies agreed within 0.13 meV per atom in nine of ten, but about one magnetic run in fifty ended in another state."}, "notes": ["A learned potential took the relaxation's first steps, and DFT finished it. No distortion of lower symmetry was looked for, except any that an order of spins or orbitals brings, so the crystal may be unstable against one.", "The values with spin–orbit coupling rest on a further run, with no atom moved. All the others leave it out. In our tests on four compounds of Pb, formation energies lay 0.12 eV per atom below measured enthalpies on average without the coupling, and 0.03 below with it.", "The hull is built from a list of measured and predicted phases of these elements, in the same method. Most of those were relaxed by a learned potential and then loosely by DFT, which in a few left the potential's cell as it was.", "Without spin–orbit coupling, which lowers free atoms of Tl, Pb, Bi and Po, the cohesive energy is too high.", "A label such as O1 counts that element's sites, in the structure's order.", "The formation energy is relative to rhombohedral Bi, hcp Mg and O₂ molecules.", "Its two gaps alone don't show whether spin–orbit coupling has inverted the bands."], "caution": "Some of these results are doubtful; see the notes after them.", "structure": {"cell": {"a": 4.843, "c": 9.762}, "sites": [["Bi", "4e", 0, 0, 0.333], ["Mg", "2a", 0, 0, 0], ["O", "4f", 0.3035, 0.3035, 0], ["O", "8j", 0.3075, 0.3075, 0.3344]], "relaxed_in": "r²SCAN", "before_relaxation": {"source": "a calculated one from the Materials Project", "space_group": "P4_2/mnm", "cell": {"a": 4.855, "c": 9.815}, "sites": [["Bi", "4e", 0, 0, 0.3332], ["Mg", "2a", 0, 0, 0], ["O", "4f", 0.3023, 0.3023, 0], ["O", "8j", 0.3082, 0.3082, 0.3352]]}}, "values": {"formation_energy_eV_per_atom": -1.387, "energy_above_hull_meV_per_atom": 14, "cohesive_energy_eV_per_atom": 3.98, "band_gap_eV": 0.1, "gap_is_direct": true, "least_direct_gap_eV": 0.1, "density_g_per_cm3": 7.81, "volume_Å3_per_atom": 12.72, "magnetic_order": "none", "formation_energy_with_spin_orbit_eV_per_atom": -1.282, "band_gap_with_spin_orbit_eV": 0.14, "least_direct_gap_with_spin_orbit_eV": 0.14, "dimensions_of_bonding": 3, "is_polar": false, "nearest_neighbours_Å": {"Mg–O": 2.08, "Bi–O": 2.1}, "neighbours": {"Bi": "6 O (2 at 2.10 and 4 at 2.11 Å) [BiO₆ octahedron, angles 78 to 102°]", "Mg": "6 O (2 at 2.08 and 4 at 2.09 Å) [MgO₆ octahedron, angles 78 to 102°]", "O1": "1 Mg at 2.08 Å and 2 Bi at 2.11 Å", "O2": "1 Mg at 2.09 Å and 2 Bi at 2.10 and 2.11 Å"}, "shortest_distances_of_other_pairs_Å": {"Bi–Mg": 3.25, "Bi–Bi": 3.26}, "lowest_mixture_of_other_formulas": [{"formula": "BiO2", "space_group": "C2/c", "share_of_atoms": 0.5, "formation_energy_eV_per_atom": -1.1, "structure_is_from": "the Materials Project"}, {"formula": "Bi2Mg4O9", "space_group": "P-3c1", "share_of_atoms": 0.417, "formation_energy_eV_per_atom": -2.036, "structure_is_from": "Alexandria"}, {"formula": "O2", "space_group": "C2/m", "share_of_atoms": 0.083, "formation_energy_eV_per_atom": -0.028, "structure_is_from": "the Materials Project"}], "energy_above_that_mixture_meV_per_atom": 14}, "measured": ["Measured: band gap 1.66 eV (trirutile, powder, UV-Vis diffuse reflectance).", "Measured: band gap 1.8 eV (powder, optical band gap).", "Measured: band gap 1.61 eV (trirutile).", "Measured: optical gap 1.61 eV (diffuse reflectance).", "Measured: optical gap 1.8 eV (at an unstated temperature, on a degenerate n-type polycrystal)."], "notes_on_the_results": {"notes": ["With a gap as narrow as this crystal's, r²SCAN can put the wrong valley lowest, as it does in Ge.", "Through its 6 O, Bi shares edges with 1 Bi and 1 Mg, and corners with 4 Bi (Bi–O–Bi 129°) and 4 Mg. Through its 6 O, Mg shares edges with 2 Bi, and corners with 8 Bi.", "Learned potentials relaxed some other structures of this formula and put them higher, and DFT didn't calculate them. The nearest are in space groups P-31m and Pmn2_1, and are estimated to lie about 110 and 145 meV per atom higher.", "The relaxed crystal is itself among the listed phases, one from the Materials Project, and the Materials Project or the COD lists a sample in its space group.", "No moments survive from a start with parallel spins.", "The band gap is direct, at Γ.", "In r²SCAN, a gap as narrow as this crystal's is often half the real one, or less."]}, "run_times": {"relaxation_and_ground_state": ["r²SCAN single point, 5 runs (18 atoms): from 6 s (75 k-points, light settings) to 14 s (75 k-points, spin-polarised) on 4 vCPUs (AMD EPYC), summing to 50 s.", "r²SCAN relaxation (18 atoms, 192 k-points, 5 steps): 8 s on 16 vCPUs (AMD EPYC).", "r²SCAN single point with band energies (18 atoms, 100 k-points, bands at 78 k-points): 8 s on 16 vCPUs (AMD EPYC).", "r²SCAN single point with band energies (18 atoms, 100 k-points, bands at 3 k-points): 10 s on 4 vCPUs (AMD EPYC).", "r²SCAN+SOC single point with band energies, 2 runs (18 atoms, 75 k-points): 11 s (with a search for the band edges over many further k-points) and 26 s (bands at 10 k-points) on 16 vCPUs.", "Together these used 18 vCPU-minutes."]}}